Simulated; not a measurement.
{"formula": "Cs2TaAt6", "space_group": "I4/mmm", "property": "band gap", "method": {"name": "HSE06, without phonons or spin–orbit coupling", "program": "dft", "known_error": "In our one test on a magnet of a 4d or 5d metal HSE06's gap was about 2 eV wider than the measured one, and in 44 magnetic insulators of 3d metals it missed by 0.7 eV on average."}, "notes": ["Whether the gap is direct is judged in the zone of the magnetic cell, which is twice as large as the crystal's primitive cell and folds its bands.", "HSE06 with spin–orbit coupling isn't set up here for magnets.", "Spin–orbit coupling, which is left out, may change this gap.", "An atomic sphere holds only a third to three quarters of a 4d or 5d ion's spin.", "The remaining notes are on the crystal's structure and ground state.", "Nearly all the compounds of At from which the hull is built are copies of like elements' compounds, so a missing competing phase is likelier than usual.", "Spin–orbit coupling, left out unless a result names it, is strong in At. In our r²SCAN tests it raised four astatides' formation energies by 0.2 eV per At atom, lowered KAtF₄'s by as much, and narrowed the astatides' gaps by up to 0.9 eV.", "The ground state's band edges weren't searched for again with spin–orbit coupling, so its gap with that may be too wide. The ground state's two gaps alone don't show whether spin–orbit coupling has inverted the bands.", "The magnetic orders were compared without spin–orbit coupling, which is strong on Ta, and can change which is lowest.", "r²SCAN+rVV10 can choose the wrong magnetic order, or give one to a crystal that really has none."], "caution": "The crystal's structure or ground state is in some doubt; see the notes after the results.", "structure": {"cell": {"a": 8.497, "c": 11.3}, "sites": [["Cs", "4d", 0, 0.5, 0.25], ["Ta", "2a", 0, 0, 0], ["At", "4e", 0, 0, 0.2532], ["At", "8h", 0.2425, 0.2425, 0]], "relaxed_in": "r²SCAN+rVV10", "starting_structure": "a guess, made by putting other elements into another crystal's structure, with its cell estimated from like compounds, by learned potentials and a fit to DFT's volumes"}, "values": {"band_gap_eV": 0.95, "gap_type": "direct", "least_direct_gap_eV": 0.95, "band_gap_with_spin_orbit_eV": null, "sizes_of_the_largest_moments_within_atomic_spheres_μB": {"Ta": 0.73}}, "ground_state": {"method": "r²SCAN+rVV10", "program": "dft", "energy_above_hull_meV_per_atom": 0, "band_gap_eV": 0.22, "band_gap_with_spin_orbit_eV": 0.12, "magnetic_order": "antiferromagnetic", "kind_of_order_is_decided_in_this_method": false}, "notes_on_the_results": {"notes": ["The remaining notes are on the crystal's structure and ground state.", "The crystal's relaxation began in space group Fm-3m with 9 atoms in the primitive cell, and didn't keep that symmetry.", "The magnetic order is undecided, since the lowest states are too close to rank with confidence.", "Calculated moments can open a gap as narrow as this crystal's in one that is really a metal, as r²SCAN's do in TaSe₂, though a real gap may also be wider."]}, "run_times": {"this_property": ["HSE06 single point with band energies, 2 runs (18 atoms, 8 k-points, spin-polarised): 1.7 min (bands at 3 k-points) and 1.9 min (bands at 4 k-points) on 32 vCPUs (Intel Xeon).", "HSE06 single point (18 atoms, 8 k-points, spin-polarised): 43 s on 32 vCPUs (Intel Xeon).", "Together these used 2.3 vCPU-hours."]}}